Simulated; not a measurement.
{"property": "local vibrational modes of a defect", "host": "bulk 2H-WSe₂", "formula": "WSe2", "defect": "Cl on a site of Se paired with an interstitial H", "symbol": "Cl_Se–H_i", "charge": "-1", "space_group_of_the_host": "P6_3/mmc", "series": ["Local modes of an interstitial H paired with another defect, in bulk 2H-WSe₂", "Local modes of Cl_Se–H_i in bulk 2H-WSe₂, by charge", "Local modes of Cl_Se–H_i(-1) across hosts"], "method": "Every value is calculated by DFT, and not measured, in the plane-wave PAW program VASP 6.6.1, and is in the meta-GGA r²SCAN unless it's under another method's name. The cell has 72 sites, on the measured lattice (Schutte et al., Journal of Solid State Chemistry, 1987, doi:10.1016/0022-4596(87)90057-0), with one mean-value k-point, a cutoff of 500 eV and the PAW files Cl_GW, H_GW, Se_GW and W_sv_GW. Its charge has a uniform background, and its forces no correction for that. Each run began with a rough one in PBEsol, from neutral atoms, whose mismatch in charge can set off a BRMIX warning there. The form and spin that it starts from were the lowest at this charge in HSE06, in a search of many sites, shapes and spins in our DFT code, on an earlier build, in which this charge is stable for some Fermi levels. That leaves out states whose carrier spreads into the host's bands. Such a search misses a lower form in about 4% of cases. r²SCAN relaxed that start, and moved the light atom (H#1) by ±0.02 Å along three axes. The other force constants began as the perfect supercell's in r²SCAN, with guessed springs for new bonds. Those that a local mode needs were then calculated, by further moves along it, until at least 95% of it lay along calculated moves. That analysis is by our own code. To compare methods, the screened hybrid HSE06 and the GGAs PBEsol and RPBE were each set to relax the defect in that cell, and to move it there along the highest of those modes, up to three (only the highest of a degenerate set), allowing for a small change in their shape. All keep that one lattice. Each method's own would change its values. There is no dispersion term, spin–orbit coupling, temperature or zero-point expansion of the lattice.", "lab_check": "For modes of H, r²SCAN passed a check against 43 measured lines, mostly stretches, in Si, Ge, III–V and II–VI compounds and oxides. Taking the anharmonic fundamental where one is given, it was 3.3% off on average and 12% at worst, and its changes between defects in one host were 15% off, with the right sign in all 61 that were over 3%. Ten of those stretches have only a harmonic value, which was 5% too high on average. With the same anharmonic shifts, HSE06 was about 4% off (mostly too high), PBEsol 6% (mostly too low) and RPBE 3%. Over both H and heavier atoms, 45 isotope shifts were 4.6% off. Most of the measured lines were read in abstracts, reviews and tables, and no mode in a gap of the host's bands was among them.", "known_error": "In 95 defects in oxides, nitrides and other crystals with wide gaps, a cell of about twice this size changed local modes by 0.5% on average and 2.6% at most, but for one that relaxed otherwise. A 2×2×2 k-mesh changed those of about 120 defects by 0.2% on average and 3% at most. Harder PAW files at 950 eV changed 115 defects' modes by 0.5% on average and 7% at most. Moving every atom changed three defects' by at most 0.2%. A mode near a band's edge can count as local in one cell and not in another, and one can be missed if it's weakly localised, above all in a gap, or if it lies mostly on a displaced neighbour. Under 1,000 cm⁻¹ HSE06's values, which come from its forces, are now and then rough. ", "definitions": "A local mode here lies outside the perfect crystal's phonon bands (over 1% above their top, or in a gap and 2.5% clear of them), and has at least 30% of its kinetic energy on the light atoms and their neighbours. The defect's other atoms may have modes of their own, which are given apart, and only where they were calculated and lie over 2% above the bands. The point group is that of the atoms within about 3 Å of the defect, to 0.05 Å. Modes that it makes degenerate are given as one, at their mean, since the cell's shape and its k-points can split them, and can lower the point group too. Wavenumbers are harmonic unless they're called anharmonic, and are for each element's commonest isotope. Whether a mode shows in infrared absorption or Raman scattering isn't calculated. A light atom's force constants and own wavenumbers are with every other atom held, along its three principal axes, and aren't lines of a spectrum. Its quartiles are those of the wavenumbers among which its kinetic energy along that axis is shared once all atoms move. Inside the host's bands these are rough, since they rest mostly on the perfect crystal's force constants, and are no sharp lines. A small v is a vacancy.", "notes": ["In the search this charge was stable over less than 0.15 eV of Fermi levels in HSE06, so it may not occur in equilibrium."], "structure_in_r²SCAN": {"shape": "One Cl lies 0.77 Å from a 3-fold site of Se, with 1 H at 2.15 Å, 3 W at 2.57 to 3.29 Å and 3 Se at 2.98 to 2.99 Å. One H lies between the sites, with 2 W at 1.81 to 1.82 Å and 1 Cl at 2.15 Å. Those two atoms are 2.15 Å apart.", "point_group": "Cs", "atoms_Å": {"H#1": "0.000 0.000 0.000", "W#2": "0.893 -1.359 -0.805", "W#3": "-0.733 1.452 -0.807", "Cl#4": "-1.230 -0.713 1.615"}, "largest_force_left_eV/Å": 0.008}, "electrons_in_r²SCAN": {"net_spin_μB": 1, "moments_in_the_atoms'_spheres_μB": {"W#2": 0.4, "W#3": 0.4}, "least_gap_within_one_spin_at_the_k_point_eV": 0.6, "energies_of_other_net_spins_above_it_unrelaxed_eV": {"3 μB": 1.41}}, "top_of_the_host's_phonon_bands_in_r²SCAN": "313 cm⁻¹, from the force constants of a perfect cell of 120 sites. Those lack the long-range field of the longest longitudinal optical waves, which may lie higher, or in a gap. Without that field a gap among the optical bands can also close, and a mode in it then isn't listed.", "local_modes": [{"r²SCAN_wavenumber_cm⁻¹": 1387, "degeneracy": 1, "lies": "343% above the host's phonon bands", "shares_of_its_kinetic_energy": {"H#1": 0.99}, "moves_for_a_longest_of_1": {"H#1": "-0.49 0.87 0.00"}, "changes_of_bonds_with_those_moves": {"H#1–W#2": 0.9, "H#1–W#3": -0.9}, "direction_of_H#1's_move": "90° from the c axis", "isotopes_in_r²SCAN": [{"change": "D in place of H at H#1", "wavenumber_cm⁻¹": 984, "shift_cm⁻¹": -403.1, "ratio_of_H's_to_D's": 1.41}], "by_method_cm⁻¹": {"r²SCAN": 1387, "HSE06": 1357, "PBEsol": 1394, "RPBE": 1404}, "methods'_range_as_%_of_their_mean": 3.4}, {"r²SCAN_wavenumber_cm⁻¹": 1281, "degeneracy": 1, "lies": "309% above the host's phonon bands", "shares_of_its_kinetic_energy": {"H#1": 0.99}, "moves_for_a_longest_of_1": {"H#1": "0.15 0.09 -0.98"}, "changes_of_bonds_with_those_moves": {"H#1–W#2": -0.45, "H#1–W#3": -0.45, "H#1–Cl#4": 0.87}, "direction_of_H#1's_move": "10° from the c axis", "isotopes_in_r²SCAN": [{"change": "D in place of H at H#1", "wavenumber_cm⁻¹": 910, "shift_cm⁻¹": -371.2, "ratio_of_H's_to_D's": 1.408}], "by_method_cm⁻¹": {"r²SCAN": 1281, "HSE06": 1293, "PBEsol": 1234, "RPBE": 1248}, "methods'_range_as_%_of_their_mean": 4.7}, {"r²SCAN_wavenumber_cm⁻¹": 821, "degeneracy": 1, "lies": "162% above the host's phonon bands", "shares_of_its_kinetic_energy": {"H#1": 0.99}, "moves_for_a_longest_of_1": {"H#1": "0.86 0.48 0.18"}, "changes_of_bonds_with_those_moves": {"H#1–Cl#4": 0.53}, "direction_of_H#1's_move": "79° from the c axis", "isotopes_in_r²SCAN": [{"change": "D in place of H at H#1", "wavenumber_cm⁻¹": 585, "shift_cm⁻¹": -236.3, "ratio_of_H's_to_D's": 1.404}], "by_method_cm⁻¹": {"r²SCAN": 821, "HSE06": 837, "PBEsol": 766, "RPBE": 761}, "methods'_range_as_%_of_their_mean": 9.5}], "light_atoms_in_r²SCAN": [{"atom": "H#1", "neighbours_Å": {"W#2": 1.814, "W#3": 1.816, "Cl#4": 2.152}, "principal_axes": [{"axis": "-0.49 0.87 0.00", "force_constant_eV/Å²": 7.09, "own_wavenumber_cm⁻¹": 1383, "quartiles_cm⁻¹": [1390, 1390, 1390]}, {"axis": "0.15 0.09 -0.98", "force_constant_eV/Å²": 6.04, "own_wavenumber_cm⁻¹": 1276, "quartiles_cm⁻¹": [1280, 1280, 1280]}, {"axis": "0.86 0.48 0.18", "force_constant_eV/Å²": 2.47, "own_wavenumber_cm⁻¹": 816, "quartiles_cm⁻¹": [820, 820, 820]}], "harmonic_zero_point_energy_saved_by_D_meV": 63}], "bonds_by_method_Å": {"mean from H#1 to W#2 and W#3": {"r²SCAN": 1.815, "HSE06": 1.823, "PBEsol": 1.832, "RPBE": 1.826}}, "host_crystal": {"primitive_cell_Å": ["3.2820 0.0000 0.0000", "-1.6410 2.8423 0.0000", "0.0000 0.0000 12.9600"], "supercell_matrices": {"72 sites": [[-2, 2, 0], [-4, -2, 0], [1, 0, 1]]}}, "run_times": ["r²SCAN relaxation, force constants and local modes, in VASP, in the small cell (73 atoms): 2,558 s on 32 vCPUs (Intel Xeon).", "HSE06 relaxation and displacements, in VASP, in the small cell (73 atoms): 21,180 s on 32 vCPUs (AMD EPYC).", "PBEsol relaxation and displacements, in VASP, in the small cell (73 atoms): 1,432 s on 32 vCPUs (Intel Xeon).", "RPBE relaxation and displacements, in VASP, in the small cell (73 atoms): 722 s on 32 vCPUs (Intel Xeon).", "r²SCAN single point at another spin, in VASP, in the small cell (73 atoms): 276 s on 32 vCPUs (AMD EPYC)."]}